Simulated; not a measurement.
{"formula": "CaNbRu2", "space_group": "P4/mmm", "property": "electric field gradients and quadrupole couplings", "method": {"name": "r²SCAN", "program": "dft", "known_error": "In our tests on 74 crystals, 83 quadrupole couplings of various elements lay typically 10% from the measured ones, and within 25% four times in five, though small ones can be far off."}, "notes": ["The gradients are for atoms at rest. Vzz is the tensor's principal value of largest size. A coupling is the size of eQVzz/h, for the isotope's tabulated quadrupole moment Q (Stone, IAEA, INDC(NDS)-0833, 2021)."], "caution": "Some of these results are doubtful; see the notes after them.", "values": {"sites": {"Ca": {"Vzz_1e21_V_per_m2": -1.53, "asymmetry": 0.0, "isotope": "43Ca", "quadrupole_coupling_size_MHz": 1.5, "highest_NQR_line_MHz": 0.322}, "Nb": {"Vzz_1e21_V_per_m2": 1.94, "asymmetry": 0.0, "Vzz_axis": "along c", "isotope": "93Nb", "quadrupole_coupling_size_MHz": 15.0, "highest_NQR_line_MHz": 2.5}, "Ru": {"Vzz_1e21_V_per_m2": 1.93, "asymmetry": 0.0, "isotope": "101Ru", "quadrupole_coupling_size_MHz": 21.5, "highest_NQR_line_MHz": 6.45}}}, "structure": {"cell": {"a": 3.192, "c": 6.914}, "sites": [["Ca", "1a", 0, 0, 0], ["Nb", "1b", 0, 0, 0.5], ["Ru", "2h", 0.5, 0.5, 0.2908]], "relaxed_in": "r²SCAN", "starting_structure": "a calculated one from the Alexandria database"}, "ground_state": {"method": "r²SCAN", "program": "dft", "energy_above_hull_meV_per_atom": 56, "magnetic_order": "none"}, "notes_on_the_results": {"notes": ["By Löwdin's projections, Nb's d orbitals hold 4.07 electrons, and dxy + dx²−y² − (dxz + dyz)/2 − dz² is +0.01, with z along the axis of Vzz. These counts move charge from anions to cations, so they compare only between sites with like neighbours, and to about 0.03 electron. A positive imbalance makes Vzz more positive, but uneven p orbitals, which aren't counted, often outweigh it.", "At Ca and Ru, a coarser mesh of k-points may change the gradient by up to a quarter, or by 0.04 × 10²¹ V/m² where it is small."]}, "run_times": {"this_property": ["r²SCAN single point with electric field gradients (4 atoms, 13,750 k-points): 14 s on 16 vCPUs (AMD EPYC).", "r²SCAN single point with electric field gradients (4 atoms, 5,408 k-points): 21 s on 4 vCPUs (AMD EPYC).", "r²SCAN single point (4 atoms, 3,072 k-points): 19 s on 4 vCPUs (AMD EPYC).", "Together these used 6.4 vCPU-minutes."]}}